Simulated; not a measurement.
{"formula": "SrTiIr", "space_group": "P4/nmm", "property": "relaxed structure and formation energy", "method": {"name": "r²SCAN", "program": "dft", "known_error": "On alloys and other crystals with few anions or none in our tests, it missed measured formation enthalpies by 0.05 eV per atom and volumes by 1.5% on average. Its competing phases and elements may have used any of our builds. Put on one zero, their energies agreed within 0.13 meV per atom in nine of ten, but about one magnetic run in fifty ended in another state."}, "notes": ["A learned potential took the relaxation's first steps, and DFT finished it. No distortion of lower symmetry was looked for, except any that an order of spins or orbitals brings, so the crystal may be unstable against one.", "The values with spin–orbit coupling rest on a further run, with no atom moved. All the others leave it out.", "The hull is built from a list of measured and predicted phases of these elements, in the same method. Most of those were relaxed by a learned potential and then loosely by DFT, which in a few left the potential's cell as it was.", "In our tests the cohesive energies of 22 transition metals missed by 0.4 eV per atom on average, and a compound carries its elements' errors in proportion.", "The states at the Fermi level are averaged over about 0.1 eV.", "Our list of phases has no other structure of this formula, so none was compared."], "values": {"formation_energy_eV_per_atom": -0.577, "energy_above_hull_meV_per_atom": 61, "cohesive_energy_eV_per_atom": 5.11, "band_gap_eV": 0.0, "states_at_fermi_level_per_eV_per_atom": 1.1, "unenhanced_sommerfeld_coefficient_mJ_per_K2_per_mol_of_atoms": 2.6, "density_g_per_cm3": 7.02, "volume_Å3_per_atom": 25.84, "magnetic_order": "none", "formation_energy_with_spin_orbit_eV_per_atom": -0.575, "band_gap_with_spin_orbit_eV": 0.0, "states_at_fermi_level_with_spin_orbit_per_eV_per_atom": 1.03, "dimensions_of_bonding": 3, "is_polar": false, "nearest_neighbours_Å": {"Ti–Ir": 2.52, "Sr–Ir": 3.35}, "neighbours": {"Sr": "4 Ir at 3.35 Å, 4 Ti at 3.52 Å and 8 Sr (4 at 4.20 and 4 at 4.27 Å) [1 more Ir at 4.15 Å]", "Ti": "4 Ir at 2.52 Å, 4 Ti at 3.02 Å and 4 Sr at 3.52 Å [distorted cuboctahedron]", "Ir": "4 Ti at 2.52 Å and 4 Sr at 3.35 Å"}, "lowest_mixture_of_other_formulas": [{"formula": "TiIr", "space_group": "Cmmm", "share_of_atoms": 0.667, "formation_energy_eV_per_atom": -0.957, "structure_is_from": "OQMD"}, {"formula": "Sr", "share_of_atoms": 0.333}], "energy_above_that_mixture_meV_per_atom": 61}, "structure": {"origin_choice": 2, "cell": {"a": 4.267, "c": 8.517}, "sites": [["Sr", "2c", 0.25, 0.25, 0.3287], ["Ti", "2a", 0.75, 0.25, 0], ["Ir", "2c", 0.25, 0.25, 0.8419]], "relaxed_in": "r²SCAN", "before_relaxation": {"source": "a calculated one from the Alexandria database", "space_group": "P4/nmm", "origin_choice": 2, "cell": {"a": 4.322, "c": 8.174}, "sites": [["Sr", "2c", 0.25, 0.25, 0.3352], ["Ti", "2a", 0.75, 0.25, 0], ["Ir", "2c", 0.25, 0.25, 0.8366]]}}, "notes_on_the_results": {"notes": ["The formation energy is relative to fcc Sr (ferromagnetic in r²SCAN, unlike the real metal; the moments lower that metal by about 8 meV per Sr atom), ω-Ti (lower in r²SCAN than its usual form) and fcc Ir.", "No lower state came from starting with parallel or opposed spins."]}, "run_times": {"relaxation_and_ground_state": ["The learned potential PET-MAD, first guess at the structure, which DFT may not use (6 atoms): 15 s on 4 vCPUs (AMD EPYC).", "r²SCAN single point, 15 runs: from 8 s (6 atoms, 300 k-points, light settings) to 34 s (12 atoms, 196 k-points, spin-polarised, light settings) on 4 vCPUs (AMD EPYC), summing to 4.5 min.", "r²SCAN single point, 3 runs (12 atoms, spin-polarised, light settings): from 13 s (150 k-points) to 19 s (192 k-points) on 16 vCPUs (AMD EPYC), summing to 45 s.", "r²SCAN relaxation (6 atoms, 294 k-points, 8 steps): 22 s on 4 vCPUs (AMD EPYC).", "r²SCAN single point with band energies (6 atoms, 294 k-points, bands at 148 k-points): 12 s on 4 vCPUs (AMD EPYC).", "r²SCAN single point with density of states (6 atoms, 128 k-points, 1,024-point k-mesh for the density of states): 13 s on 4 vCPUs (AMD EPYC).", "r²SCAN+SOC single point with density of states (6 atoms, 128 k-points, 1,024-point k-mesh for the density of states): 14 s on 16 vCPUs (AMD EPYC).", "Together these used 38 vCPU-minutes."]}}